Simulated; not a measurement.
{"formula": "FeNi2", "space_group": "C2/m", "property": "magnetic ground state among collinear orders", "method": {"name": "r²SCAN", "program": "dft", "known_error": "On metals of V to Ni other than oxides and halides in our tests, it told rightly whether a magnet has a net moment or is an antiferromagnet in 82 of 96, made strong magnets' net moments 14% too large on average, and gave moments to 13 of 22 that have no magnetic order. Its competing phases and elements may have used any of our builds. Put on one zero, their energies agreed within 0.13 meV per atom in nine of ten, but about one magnetic run in fifty ended in another state."}, "notes": ["The moments are spins alone, and a site's is that within a sphere whose radius is about 0.4 of its atom's shortest bond.", "A label such as Ni1 counts that element's sites, in the structure's order.", "Moments that are too large can reverse the polarisation's sign, as they do in iron.", "r²SCAN puts the magnetic metals Cr, Fe and Co too low in energy beside many of their compounds, so one that has been made can seem unstable, most of all where that element is among its competing phases.", "In our tests r²SCAN made most magnetic metals' net moments too large, a few by over half. A weak moment can be several times too large, and even a large one may not be real."], "caution": "Some of these results are doubtful; see the notes after them.", "values": {"magnetic_order": "ferromagnetic", "kind_of_order_is_decided_in_this_method": true, "net_moment_μB_per_formula_unit": 4.34, "magnetisation_T": 1.54, "site_moments_μB": {"Fe": 3.03, "Ni1": 0.77, "Ni2": 0.78}, "spin_polarisation_at_fermi_level_percent": -64, "list_of_orders": [{"order": "parallel spins", "energy_meV_per_magnetic_atom": 0}, {"order": "spins opposed in none of the Fe–Fe pairs at 2.51 Å, none at 2.57 Å and all at 4.20 Å", "energy_meV_per_magnetic_atom": 59}, {"order": "spins opposed in all of the Fe–Fe pairs at 2.51 Å, none at 2.57 Å and none at 4.20 Å", "energy_meV_per_magnetic_atom": 84}, {"order": "spins opposed in all of the Fe–Fe pairs at 2.51 Å, all at 2.57 Å and none at 4.20 Å", "energy_meV_per_magnetic_atom": 94}]}, "measured": ["Measured on FeNi2 (alloy, Fm-3m): saturation moment per atom 1.444 μB (2 K, SQUID)."], "structure": {"cell": {"a": 8.005, "b": 3.504, "c": 5.002, "beta": 109.93}, "sites": [["Fe", "4i", 0.1669, 0, 0.0943], ["Ni", "4i", 0.1666, 0, 0.5876], ["Ni", "4i", 0.4984, 0, 0.2494]], "relaxed_in": "r²SCAN", "starting_structure": "a calculated one from the Alexandria database"}, "ground_state": {"method": "r²SCAN", "program": "dft", "energy_above_hull_meV_per_atom": 62}, "notes_on_the_results": {"notes": ["By their coarse meshes of k-points, the list's energies can be several meV off.", "The polarisation is averaged over about 0.1 eV, and is negative since it favours the minority spin.", "Another structure of this formula, one from Alexandria in space group I4_1/amd, lies 46 meV per atom below the crystal.", "This is the lowest state found from 15 collinear starts. The list's distances and energies, per Fe or Ni atom, are from rougher runs with fewer k-points, on the structure relaxed from parallel spins. With the two compared states relaxed and with the full k-points, the best other state lies 57 meV per Fe or Ni atom higher. The list leaves out further states, from +95 up."]}}